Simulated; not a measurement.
{"formula": "MgTi2", "space_group": "Cmcm", "property": "magnetic ground state among collinear orders", "method": {"name": "r²SCAN", "program": "dft", "known_error": "On metals with no moment on V to Ni or in an f shell in our tests, it told rightly whether a magnet has a net moment or is an antiferromagnet in 4 of 7, gave moments to 7 of 18 that have no magnetic order, and made weak magnets' moments several times too large. Its competing phases and elements may have used any of our builds. Put on one zero, their energies agreed within 0.13 meV per atom in nine of ten, but about one magnetic run in fifty ended in another state."}, "notes": ["The moments are spins alone, and a site's is that within a sphere whose radius is about 0.4 of its atom's shortest bond.", "A label such as Ti1 counts that element's sites, in the structure's order.", "r²SCAN can give a metal moments that are too large, or that the real one lacks, and can choose the wrong order."], "caution": "Some of these results are doubtful; see the notes after them.", "structure": {"cell": {"a": 2.877, "b": 16.264, "c": 4.829}, "sites": [["Mg", "4c", 0, 0.0507, 0.25], ["Ti", "4c", 0, 0.3709, 0.25], ["Ti", "4c", 0, 0.7212, 0.25]], "relaxed_in": "r²SCAN", "starting_structure": "a calculated one from the Open Quantum Materials Database"}, "values": {"magnetic_order": "antiferromagnetic", "kind_of_order_is_decided_in_this_method": true, "net_moment_μB_per_formula_unit": 0.0, "site_moments_μB": {"Ti1": [0.79, -0.79], "Ti2": [0.27, -0.27]}, "list_of_orders": [{"order": "the ground state's order (spins opposed in 3/4 of the Ti1–Ti2 pairs at 2.83 Å, none of the Ti1–Ti1 pairs at 2.87 Å, all at 4.84 Å and half at 4.85 Å)", "energy_meV_per_magnetic_atom": -8.0}, {"order": "spins opposed in 3/4 of the Ti1–Ti2 pairs at 2.83 Å, half of the Ti1–Ti1 pairs at 2.87 Å, all at 4.84 Å and half at 4.85 Å (0.2 to 0.8 μB on only 3/4 of the Ti)", "energy_meV_per_magnetic_atom": -3.7}, {"order": "spins opposed in all of the Ti1–Ti2 pairs at 2.83 Å, none of the Ti1–Ti1 pairs at 2.87 Å, none at 4.84 Å and all at 4.85 Å", "energy_meV_per_magnetic_atom": -3.4}, {"order": "parallel spins", "energy_meV_per_magnetic_atom": 0}]}, "ground_state": {"method": "r²SCAN", "program": "dft", "energy_above_hull_meV_per_atom": 71}, "notes_on_the_results": {"notes": ["By their coarse meshes of k-points, the list's energies can be several meV off.", "Another structure of this formula, one built by analogy with a form of Ti₂Zn, in space group I4/mmm, lies 39 meV per atom below the crystal.", "Spins are parallel out to 2.88 Å, and opposed in 5/8 of the Ti1–Ti1 pairs at 4.84 Å and in 3/4 at 5.63 Å. That leaves out the Ti atoms with smaller moments. The spins form (001) layers 2.4 Å apart, two up and two down.", "This is the lowest state found from ten collinear starts. The list's distances and energies, per magnetic atom, are from rougher runs with fewer k-points, on the structure relaxed from parallel spins. With the two compared states relaxed and with the full k-points, this state lies 11.4 meV per magnetic atom below parallel spins. The list leaves out further states, from −0.2 up. The atoms that count as magnetic here are half of the Ti.", "In its magnetic order, a distortion shifts atoms by up to 0.02 Å, which is averaged out in the structure that is given."]}}